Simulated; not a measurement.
{"film": "amorphous In–Zn oxide (In:Zn = 5:1)", "defect": "none", "method": "Plane-wave PAW DFT in VASP 6.6.1, with the potentials In_d, Ga_d_GW, Zn, O and H, at 450 eV, in a periodic amorphous cell of about 72 metal atoms, made self-consistent at the one k-point (¼, ¼, ¼). Each run begins with a rough one in PBEsol, which in a charged cell gives a BRMIX warning, as it starts from neutral atoms. Every run is a single point at a structure that r²SCAN relaxed in our DFT code, in a cell that a learned potential had quenched. r²SCAN and LAK are meta-GGAs, and HSE06 is a screened hybrid. A shift is a core electron's binding energy, as XPS sees it, less its element's mean in the perfect cell. An initial-state shift has no hole, and is that of the depth of r²SCAN's 1s level, for the metals too. A shift with the hole comes from the cost in total energy of taking an electron from one atom's O 1s, In 3d, Ga 2p or Zn 2p shell and out of the cell, while the valence electrons relax, without spin, and the atoms and the other core electrons are held. That cost less the 1s level's depth is set against its mean over eight O, or two atoms of that metal, drawn at random from the perfect cell, and the difference is added to the initial-state shift. So a cell's drawn atoms of one element have the same mean shift in every method, and the methods' agreement on the metals is partly by construction. The crystals were relaxed in r²SCAN in VASP, and then run likewise. In, Ga and Zn count as bonded to O within 2.65, 2.35 and 2.5 Å, and to H within 2.45, 2.2 and 2.25, and H to O within 1.3.", "film's_making": "The film is modelled by 7 cubic, periodic and stoichiometric cells of 174 atoms, with no surface and no hydrogen of their own. A learned potential cooled each from a melt, at 30 K/ps from 1,900 to 700 K, at no pressure. Most compositions were cooled more slowly, but those like this one then tend to crystallise. 1 more of this film's cells was dropped for beginning to crystallise. r²SCAN relaxed the cells to zero pressure, though a cube keeps a shear stress of about 1 GPa, and aged them: it put a vacancy (neutral, and +2) or a proton at each O, or a hydride beside each metal atom, relaxed, undid that and relaxed again, and kept any form that was over 0.04 eV lower with no O–O or metal–metal bond. A wider search can still find lower ones. A sputtered or ALD film isn't made so, and its structure may differ.", "known_errors": "An initial-state shift can have the wrong sign beside a defect: in our first 450 or so defects, r²SCAN's hole added 0.4 to 1.0 eV at a hydroxyl, and took 0.3 to 1.0 eV from a metal with trapped electrons, 0.2 ± 0.1 from a hydride's metal and 0.1 ± 0.2 from an O beside a vacancy. Beside a charged defect that was alone, with no free carriers, the shifts would be roughly 0.2 eV higher for each positive charge and lower for each negative one, which can be 100% of them, and that isn't added. The few drawn atoms leave the zero of the shifts with a hole unsure by about 0.04 eV, or 8% of a shift of 0.5 eV. In five defects' cells, a cutoff of 600 eV or four k-points moved r²SCAN's shifts by at most 0.01 eV, or 2% of their mean size. Between gases, such shifts were within about 5% of those of PySCF with all electrons, though each metal had only two or three gases. No larger cell was tried, and no second code has repeated a film.", "lab_check": "Against hydroxyls' measured O 1s shifts in eight crystalline hydroxides and oxyhydroxides, r²SCAN's were 14% (0.16 eV) off on average, mostly too small, which passes our bar of 25%. LAK's and HSE06's were 12% off. In amorphous InGaZnO₄, ZnGa₂O₄ and ZnAl₂O₄, seven separations of O 1s from a metal's line, less the same in that metal's own oxide, were 92% (0.23 eV) off in r²SCAN, which misses that bar, though the sources themselves scatter by 0.1 to 0.3 eV. The shifts of metal–metal bonds in GaSe and InSe had the right sign and were 33% too small, but are too few for a test. No shift at a vacancy or a hydride was checked.", "series": "XPS shifts: perfect cells of amorphous In–Zn oxide (In:Zn = 5:1)", "cell": {"name": "cell 1", "atoms": "In60 Zn12 O102", "side_Å": 13.3, "film's_density_g/cm³": 6.63}, "atoms": [{"line": "In 3d of atom 9", "neighbours": "O at 2.12, 2.16, 2.18, 2.19, 2.22 and 2.26 Å; nearest metal In at 2.98 Å", "initial-state_shift_in_r²SCAN_eV": 0.01, "shift_with_the_hole_eV": {"r²SCAN": 0.03, "LAK": 0.02, "HSE06": 0.03}}, {"line": "In 3d of atom 55", "neighbours": "O at 2.06, 2.12, 2.12, 2.26, 2.36 and 2.58 Å; nearest metal Zn at 2.92 Å", "initial-state_shift_in_r²SCAN_eV": 0.35, "shift_with_the_hole_eV": {"r²SCAN": 0.32, "LAK": 0.33, "HSE06": 0.32}}, {"line": "Zn 2p of atom 61", "neighbours": "O at 1.95, 2.01, 2.07 and 2.13 Å; nearest metal Zn at 3.26 Å", "initial-state_shift_in_r²SCAN_eV": 0.18, "shift_with_the_hole_eV": {"r²SCAN": 0.2, "LAK": 0.22, "HSE06": 0.2}}, {"line": "Zn 2p of atom 69", "neighbours": "O at 1.93, 1.94, 2.02 and 2.04 Å; nearest metal In at 3.08 Å", "initial-state_shift_in_r²SCAN_eV": 0.18, "shift_with_the_hole_eV": {"r²SCAN": 0.16, "LAK": 0.14, "HSE06": 0.16}}, {"line": "O 1s of atom 75", "neighbours_(and_how_many_O_each_metal_has)": "Zn at 2.08 Å (4 O), In at 2.09 Å (5 O), In at 2.17 Å (5 O), In at 2.37 Å (6 O)", "initial-state_shift_in_r²SCAN_eV": 0.59, "shift_with_the_hole_eV": {"r²SCAN": 0.49, "LAK": 0.5, "HSE06": 0.5}}, {"line": "O 1s of atom 90", "neighbours_(and_how_many_O_each_metal_has)": "Zn at 2.01 Å (4 O), In at 2.09 Å (6 O), In at 2.13 Å (6 O), In at 2.35 Å (6 O)", "initial-state_shift_in_r²SCAN_eV": 0.09, "shift_with_the_hole_eV": {"r²SCAN": 0.11, "LAK": 0.09, "HSE06": 0.08}}, {"line": "O 1s of atom 107", "neighbours_(and_how_many_O_each_metal_has)": "In at 2.05 Å (5 O), In at 2.11 Å (6 O), In at 2.12 Å (6 O)", "initial-state_shift_in_r²SCAN_eV": -0.15, "shift_with_the_hole_eV": {"r²SCAN": -0.09, "LAK": -0.09, "HSE06": -0.11}}, {"line": "O 1s of atom 108", "neighbours_(and_how_many_O_each_metal_has)": "In at 2.17 Å (5 O), In at 2.19 Å (6 O), In at 2.26 Å (5 O), In at 2.28 Å (5 O)", "initial-state_shift_in_r²SCAN_eV": 0.43, "shift_with_the_hole_eV": {"r²SCAN": 0.28, "LAK": 0.29, "HSE06": 0.29}}, {"line": "O 1s of atom 125", "neighbours_(and_how_many_O_each_metal_has)": "In at 2.14 Å (6 O), In at 2.16 Å (5 O), In at 2.16 Å (6 O), In at 2.32 Å (6 O)", "initial-state_shift_in_r²SCAN_eV": 0.33, "shift_with_the_hole_eV": {"r²SCAN": 0.28, "LAK": 0.28, "HSE06": 0.29}}, {"line": "O 1s of atom 143", "neighbours_(and_how_many_O_each_metal_has)": "In at 2.12 Å (6 O), In at 2.15 Å (5 O), In at 2.16 Å (6 O), In at 2.22 Å (6 O)", "initial-state_shift_in_r²SCAN_eV": 0.21, "shift_with_the_hole_eV": {"r²SCAN": 0.25, "LAK": 0.26, "HSE06": 0.26}}, {"line": "O 1s of atom 164", "neighbours_(and_how_many_O_each_metal_has)": "In at 2.01 Å (5 O), In at 2.08 Å (5 O), In at 2.09 Å (6 O)", "initial-state_shift_in_r²SCAN_eV": 0.16, "shift_with_the_hole_eV": {"r²SCAN": 0.31, "LAK": 0.33, "HSE06": 0.31}}, {"line": "O 1s of atom 165", "neighbours_(and_how_many_O_each_metal_has)": "In at 2.07 Å (6 O), In at 2.07 Å (5 O), In at 2.11 Å (6 O)", "initial-state_shift_in_r²SCAN_eV": -0.37, "shift_with_the_hole_eV": {"r²SCAN": -0.34, "LAK": -0.36, "HSE06": -0.34}}], "initial-state_shifts_of_all_its_atoms_in_r²SCAN_eV": {"In": {"atoms": 60, "standard_deviation": 0.28, "least": -0.63, "most": 0.72, "mean_by_neighbours,_where_three_or_more_have_them": {"the 3 with 4 O": 0.03, "the 19 with 5 O": 0.12, "the 38 with 6 O": -0.06}}, "Zn": {"atoms": 12, "standard_deviation": 0.24, "least": -0.48, "most": 0.45, "mean_by_neighbours,_where_three_or_more_have_them": {"the 8 with 4 O": 0.07, "the 4 with 5 O": -0.13}}, "O": {"atoms": 102, "standard_deviation": 0.31, "least": -0.86, "most": 0.69, "mean_by_neighbours,_where_three_or_more_have_them": {"the 4 with In2Zn": -0.2, "the 8 with In2Zn2": 0.15, "the 22 with In3": -0.28, "the 29 with In3Zn": 0.06, "the 34 with In4": 0.12, "the 3 with In4Zn": -0.03}}}, "mean_binding_energy_of_O_1s_less_a_metal_line's,_less_the_same_in_its_crystalline_oxide_eV": {"In 3d, against In₂O₃": {"r²SCAN": -0.11, "LAK": -0.12, "HSE06": -0.11}, "Zn 2p, against ZnO": {"r²SCAN": -0.64, "LAK": -0.62, "HSE06": -0.6}}, "mean_seconds_for_one_hole_on_16_vCPUs,_with_the_last_two_starting_from_r²SCAN's_orbitals": {"the start in PBEsol": 238, "r²SCAN": 346, "LAK": 501, "HSE06": 2312}, "run_times": ["r²SCAN ground state, with core levels and field gradients, in VASP (174 atoms): 740 s on 16 vCPUs (AMD EPYC).", "single points with a core hole in r²SCAN, then LAK, then HSE06, in VASP, 12 runs (174 atoms): 2,339 to 4,501 s each on 16 vCPUs (AMD EPYC, Intel Xeon).", "LAK ground state, with core levels and field gradients, in VASP (174 atoms): 945 s on 16 vCPUs (AMD EPYC).", "HSE06 ground state, with core levels and field gradients, in VASP (174 atoms): 3,447 s on 16 vCPUs (Intel Xeon)."]}